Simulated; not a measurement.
{"formula": "Ba3CdU2S9", "space_group": "P-3m1", "property": "electric field gradients and quadrupole couplings", "method": {"name": "r²SCAN+rVV10", "program": "dft", "known_error": "In our tests on 74 crystals, none a known magnet or with a U, 83 quadrupole couplings lay typically 10% from the measured ones, but small ones can be far off, and in four salts with nearly degenerate d orbitals Fe's Mössbauer splittings were mostly 1.6 to 3 times too large."}, "notes": ["The gradients are for atoms at rest. Vzz is the tensor's principal value of largest size. A coupling is the size of eQVzz/h, for the isotope's tabulated quadrupole moment Q (Stone, IAEA, INDC(NDS)-0833, 2021). A site's number counts its element's sites in the structure's order.", "Spin–orbit coupling is left out, which can move the gradients at and beside U. In our tests it moved some heavy elements' by next to nothing, and Bi's in Bi₂Se₃ by over half.", "The gradients are those of the magnetic state, whose order, uneven filling of the orbitals or slight distortion can give a site a gradient or an asymmetry that the structure's symmetry forbids. Where it makes a site's atoms differ, the largest is given. An NQR line leaves out the hyperfine field of that order, which would split it.", "The remaining notes are on the crystal's structure and ground state.", "A partly filled 5f shell has several states in r²SCAN, and a calculation can end in one that is up to 0.1 eV per atom above the lowest, with another gap and another ranking of the magnetic orders.", "The ground state's moments on uranium are the spins alone, without the orbital moments that spin–orbit coupling brings. The real moments on uranium, and their order, may be quite different, or they may vanish.", "r²SCAN puts the filled 5f levels of uranium too high and the empty ones too low, so the real gap may be much wider than r²SCAN's.", "With spin–orbit coupling a gap in r²SCAN+rVV10 is usually too narrow, so it needn't be nearer the real one than the gap without.", "r²SCAN+rVV10 can choose the wrong magnetic order, or give one to a crystal that really has none."], "structure": {"cell": {"a": 7.249, "c": 8.949}, "sites": [["Ba", "1a", 0, 0, 0], ["Ba", "2d", "1/3", "2/3", 0.3487], ["Cd", "1b", 0, 0, 0.5], ["U", "2d", "1/3", "2/3", 0.8259], ["S", "3e", 0.5, 0, 0], ["S", "6i", 0.1669, 0.8331, 0.6693]], "relaxed_in": "r²SCAN+rVV10", "starting_structure": "a calculated one from the Alexandria database"}, "values": {"sites": {"Ba1": {"Vzz_1e21_V_per_m2": -0.44, "asymmetry": 0.0, "isotope": "137Ba", "quadrupole_coupling_size_MHz": 2.49, "highest_NQR_line_MHz": 1.25}, "Ba2": {"Vzz_1e21_V_per_m2": 0.33, "asymmetry": 0.0, "isotope": "137Ba", "quadrupole_coupling_size_MHz": 1.91, "highest_NQR_line_MHz": 0.954}, "Cd": {"Vzz_1e21_V_per_m2": -0.22, "asymmetry": 0.0}, "U": {"Vzz_1e21_V_per_m2": null}, "S1": {"Vzz_1e21_V_per_m2": -0.89, "asymmetry": 0.13, "Vzz_axis": "at 24° to its shortest bond (to U)", "isotope": "33S", "quadrupole_coupling_size_MHz": 1.49, "highest_NQR_line_MHz": 0.745}, "S2": {"Vzz_1e21_V_per_m2": 0.197, "asymmetry": 0.3, "Vzz_axis": "at 54° to its shortest bond (to U)", "isotope": "33S", "quadrupole_coupling_size_MHz": 0.33, "highest_NQR_line_MHz": 0.167}}}, "ground_state": {"method": "r²SCAN+rVV10", "program": "dft", "energy_above_hull_meV_per_atom": 29, "magnetic_order": "antiferromagnetic"}, "notes_on_the_results": {"notes": ["In 10²¹ V/m², Vzz comes out as +0.44 (asymmetry 0.00) at U. That isn't given as a value, since the f shell may be partly filled, and this calculation can't be relied on for which of its orbitals are filled.", "By Löwdin's projections, S1's p orbital along the axis of Vzz holds 1.46 electrons, and the two across it 1.55 each on average; S2's p orbital along the axis of Vzz holds 1.56 electrons, and the two across it 1.58 each on average. These counts move charge from anions to cations, so they compare only between sites with like neighbours, and to about 0.03 electron. In our tests an imbalance of under 0.2 electron followed the gradient poorly."]}, "run_times": {"this_property": ["r²SCAN+rVV10 single point with electric field gradients (15 atoms, 5×5×5 k-mesh, spin-polarised): 42 s on 16 vCPUs (Intel Xeon).", "r²SCAN+rVV10 single point (15 atoms, 5×5×5 k-mesh, spin-polarised): 72 s on 16 vCPUs (Intel Xeon).", "Together these used 30 vCPU-minutes."]}}